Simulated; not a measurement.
{"formula": "BaPdCuGa2", "space_group": "P4/nmm", "property": "electric field gradients and quadrupole couplings", "method": {"name": "r²SCAN", "program": "our DFT code", "known_error": "In our tests on 74 crystals, 83 quadrupole couplings of various elements lay typically 10% from the measured ones, and within 25% four times in five, though small ones can be far off."}, "notes": ["The gradients are for atoms at rest. Vzz is the tensor's principal value of largest size. A coupling is the size of eQVzz/h, for the isotope's tabulated quadrupole moment Q (Stone, IAEA, INDC(NDS)-0833, 2021). A site's number counts its element's sites in the structure's order.", "The gradient at Pd is what is left of large parts that cancel. In our repeats of gradients over 0.3 × 10²¹ V/m² that passed our other checks, our DFT code's and VASP's sizes differed by over a quarter at 3 of 36 sites of Pd and 12 of 55 of Pt."], "caution": "Some of these results are doubtful; see the notes after them.", "values": {"sites": {"Ba": {"Vzz_1e21_V_per_m2": -7.62, "asymmetry": 0.0, "isotope": "137Ba", "quadrupole_coupling_size_MHz": 43.5, "highest_NQR_line_MHz": 21.7}, "Pd": {"Vzz_1e21_V_per_m2": 4.82, "asymmetry": 0.0, "isotope": "105Pd", "quadrupole_coupling_size_MHz": 76.9, "highest_NQR_line_MHz": 23.1}, "Cu": {"Vzz_1e21_V_per_m2": -0.43, "asymmetry": 0.0, "Vzz_axis": "along c", "isotope": "63Cu", "quadrupole_coupling_size_MHz": 2.28, "highest_NQR_line_MHz": 1.14}, "Ga1": {"Vzz_1e21_V_per_m2": -3.73, "asymmetry": 0.0, "isotope": "69Ga", "quadrupole_coupling_size_MHz": 15.4, "highest_NQR_line_MHz": 7.71}, "Ga2": {"Vzz_1e21_V_per_m2": -0.79, "asymmetry": 0.0, "isotope": "69Ga", "quadrupole_coupling_size_MHz": 3.28, "highest_NQR_line_MHz": 1.64}}}, "structure": {"origin_choice": 2, "cell": {"a": 4.369, "c": 11.095}, "sites": [["Ba", "2c", 0.25, 0.25, 0.253], ["Pd", "2a", 0.75, 0.25, 0], ["Cu", "2c", 0.25, 0.25, 0.6131], ["Ga", "2b", 0.75, 0.25, 0.5], ["Ga", "2c", 0.25, 0.25, 0.8863]], "relaxed_in": "r²SCAN", "starting_structure": "a calculated one from the Open Quantum Materials Database"}, "ground_state": {"method": "r²SCAN", "program": "our DFT code", "energy_above_hull_meV_per_atom": 71, "magnetic_order": "none"}, "notes_on_the_results": {"notes": ["By Löwdin's projections, Cu's d orbitals hold 9.72 electrons, and dxy + dx²−y² − (dxz + dyz)/2 − dz² is −0.05, with z along the axis of Vzz. These counts move charge from anions to cations, so they compare only between sites with like neighbours, and to about 0.03 electron. A positive imbalance makes Vzz more positive, but uneven p orbitals, which aren't counted, often outweigh it.", "At Ba, Pd, Ga1 and Ga2, a coarser mesh of k-points may change the gradient by up to a quarter, or by 0.04 × 10²¹ V/m² where it is small."]}, "run_times": {"this_property": ["Our DFT code, r²SCAN single point with electric field gradients (10 atoms, 1,960 k-points): 31 s on 16 vCPUs (AMD EPYC).", "Our DFT code, r²SCAN single point with electric field gradients (10 atoms, 864 k-points): 42 s on 4 vCPUs (AMD EPYC).", "Our DFT code, r²SCAN single point (10 atoms, 384 k-points): 30 s on 4 vCPUs (AMD EPYC).", "Together these used 13 vCPU-minutes."]}}